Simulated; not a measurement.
{"material": "amorphous Si₈₆Y₁₄ oxynitride with 72% N", "family": "silicate glasses and oxynitrides", "design": {"base": "Si", "second": "Y", "second_percent": 14, "third": null, "third_percent": 0, "fourth": null, "fourth_percent": 0, "nitrogen": 72}, "nominal_atomic_percent": {"N": 42.24, "O": 16.43, "Si": 35.55, "Y": 5.79}, "method": "One cell of this glass, which learned potentials quenched from the melt and DFT then relaxed. One cell's values scatter about the glass's. Springs kept the hot anions from pairing. So fast a quench leaves more disorder than a real glass has, and the composition may really crystallise or unmix. VASP then calculated the cells in r²SCAN+rVV10 at one k-point, without spin. A cell counts as relaxed if no force is over 0.15 eV/Å. A learned potential proposes how the ions follow a strain or a field, and directions in which it slides are pinned. That can leave one cell's modulus a fifth too high. The moduli are Voigt's averages, an upper bound. Neighbours are counted within 1.32 times the cation's usual distance to its three nearest anions, and their means are over the cations. The mean bond length averages each kind of bond's median. The formation energy is from the elements' crystals and molecules, whose runs had their own cutoff and k-meshes, with no correction. The electrons' responses are plain r²SCAN's. The spectrum is of independent electrons on a finer mesh, with the empty bands raised by HSE06's shift. Tauc's line is fitted where α is 30,000 to 200,000 per cm, and no gap is given where it ends well below the cells' lowest transitions. The index is at 633 nm, from ε∞ in a finite field, with that spectrum's dispersion.", "check_against_measurements": {"summary": "Against measurements on dense films and bulk glasses of oxides and oxynitrides, this method's mean error, and its root-mean-square error in a change, were: density 1% low and 5% (45 cases); Young's modulus 18% low and 21% (29 cases); index 1% high and 3% (34 cases); dielectric constant κ 3% low and 37% (76 cases); Tauc gap 13% low and 23% (31 cases, and 1 with no value). Over amorphous materials of all sorts, they were 1% high and 2% for 50 bond lengths, and 1% high and 13% for 53 coordination numbers. No formation energy or thermal conductivity was compared.", "properties": {"density": {"bar": "met", "least_change_taken_as_resolved": "12%"}, "Young's modulus": {"bar": "missed, with an error in a change of 21% (23% among films), against a bar of 11% and 64% for predicting no change", "least_change_taken_as_resolved": "26%"}, "refractive index": {"bar": "missed, with an error in a change of 4.1% among films, against a bar of 3.5% and 19% for predicting no change", "least_change_taken_as_resolved": "7%"}, "dielectric constant κ": {"bar": "missed, with an error in a change of 37% (45% among films), against a bar of 15% and 90% for predicting no change", "least_change_taken_as_resolved": "45%"}, "Tauc gap": {"bar": "missed, with an error in a change of 23%, against a bar of 9% and 39% for predicting no change", "least_change_taken_as_resolved": "26%"}, "mean bond length": {"bar": "missed, with an error in a change of 2.7% among films, against a bar of 2% and 22% for predicting no change", "least_change_taken_as_resolved": "4%"}, "mean coordination number": {"bar": "missed, with an error in a change of 13% (15% among films), against a bar of 10% and 69% for predicting no change", "least_change_taken_as_resolved": "17%"}}}, "atoms_in_the_cell": {"N": 44, "O": 17, "Si": 37, "Y": 6}, "density_g_per_cm3": 3.263, "youngs_modulus_gpa": 177.7, "mean_coordination": 4.256, "mean_bond_length_angstrom": 1.847, "formation_energy_ev_per_atom": -1.654, "static_dielectric_constant": 8.787, "refractive_index": 1.958, "tauc_gap_ev": 4.607, "bulk_modulus_gpa": 130.096, "shear_modulus_gpa": 69.832, "electronic_dielectric_constant": 3.726, "hse06_gap_between_levels_at_gamma_ev": 4.328, "failures": [], "structure_from_the_learned_potential": {"cubic_cell_side_angstrom": 10.793, "positions_angstrom": {"N": [[2.461, 2.739, 4.071], [7.347, 6.794, 9.092], [2.586, 1.928, 9.404], [2.65, 1.745, 1.62], [6.945, 9.718, 3.8], [0.647, 10.049, 5.604], [0.92, 9.27, 8.375], [1.687, 7.794, 3.733], [3.176, 10.523, 0.205], [0.421, 0.748, 3.074], [6.861, 5.024, 3.918], [6.518, 1.841, 4.429], [2.402, 5.147, 4.679], [4.766, 4.053, 3.27], [9.911, 9.223, 3.867], [4.506, 5.833, 10.407], [0.552, 9.12, 1.426], [3.025, 4.964, 1.766], [9.009, 5.587, 6.996], [8.313, 2.953, 6.24], [5.38, 8.368, 10.383], [0.524, 3.596, 2.593], [4.653, 7.041, 8.156], [0.128, 3.314, 5.553], [10.183, 6.59, 9.228], [8.391, 4.118, 9.306], [9.519, 4.927, 4.488], [2.534, 3.259, 6.876], [9.075, 8.267, 7.358], [4.5, 10.437, 8.632], [7.178, 2.258, 1.133], [9.121, 0.281, 1.276], [8.982, 2.444, 3.441], [9.4, 3.199, 0.799], [5.06, 1.844, 10.511], [4.989, 10.451, 5.521], [8.259, 7.244, 4.631], [6.766, 10.463, 10.781], [2.892, 7.759, 1.074], [9.3, 5.694, 2.079], [9.049, 8.989, 9.848], [2.104, 6.092, 8.993], [5.216, 0.37, 2.274], [4.748, 1.829, 7.582]], "O": [[2.963, 7.682, 6.053], [0.435, 5.192, 0.285], [2.941, 9.879, 2.809], [9.092, 0.596, 5.229], [2.721, 0.089, 6.94], [5.168, 3.859, 5.837], [0.541, 3.753, 8.745], [4.384, 4.348, 8.329], [0.608, 1.282, 7.69], [4.499, 6.723, 4.355], [8.063, 8.159, 2.093], [0.017, 7.28, 5.717], [8.648, 0.827, 9.318], [6.806, 4.775, 0.575], [0.583, 0.822, 0.241], [5.256, 6.605, 2.001], [6.738, 9.326, 8.202]], "Si": [[3.545, 0.221, 1.809], [1.486, 2.12, 2.824], [0.007, 10.717, 1.537], [3.027, 4.247, 3.298], [8.503, 10.569, 10.5], [4.234, 1.334, 9.173], [4.334, 0.3, 6.916], [7.887, 3.706, 0.117], [10.338, 8.334, 8.593], [5.79, 9.738, 9.505], [1.178, 10.483, 7.174], [8.735, 1.954, 1.791], [1.798, 3.663, 5.398], [1.995, 8.616, 2.216], [3.707, 6.331, 1.105], [8.195, 1.93, 4.895], [2.751, 6.812, 4.729], [9.233, 7.075, 6.105], [6.064, 1.05, 0.793], [5.654, 6.914, 9.57], [10.333, 4.459, 1.443], [9.36, 4.251, 6.007], [5.389, 5.691, 3.359], [10.393, 10.774, 4.443], [8.621, 5.661, 8.703], [8.417, 5.766, 3.585], [7.948, 8.34, 8.622], [10.252, 3.526, 3.914], [8.291, 8.712, 3.666], [3.701, 5.758, 8.812], [5.892, 0.198, 4.139], [4.26, 3.35, 7.07], [0.7, 5.384, 9.451], [5.944, 3.505, 4.434], [0.465, 8.506, 4.752], [1.62, 2.574, 8.153], [2.168, 1.098, 0.056]], "Y": [[5.992, 8.843, 1.757], [5.028, 8.111, 6.171], [9.352, 2.374, 8.219], [9.818, 7.485, 0.852], [2.909, 8.64, 9.717], [4.9, 3.793, 0.802]]}}, "structure_relaxed_by_dft": {"cubic_cell_side_angstrom": 10.779, "positions_angstrom": {"N": [[2.456, 2.728, 4.079], [7.341, 6.793, 9.079], [2.58, 1.927, 9.394], [2.645, 1.741, 1.623], [6.937, 9.704, 3.779], [0.642, 10.03, 5.605], [0.928, 9.258, 8.372], [1.678, 7.776, 3.722], [3.174, 10.509, 0.208], [0.416, 0.743, 3.076], [6.858, 5.014, 3.898], [6.504, 1.835, 4.423], [2.398, 5.14, 4.68], [4.757, 4.04, 3.268], [9.894, 9.212, 3.862], [4.495, 5.835, 10.388], [0.545, 9.097, 1.415], [3.02, 4.95, 1.762], [8.989, 5.591, 6.987], [8.284, 2.969, 6.224], [5.38, 8.362, 10.359], [0.531, 3.587, 2.598], [4.653, 7.025, 8.132], [0.126, 3.317, 5.562], [10.173, 6.578, 9.211], [8.381, 4.111, 9.291], [9.512, 4.926, 4.486], [2.533, 3.254, 6.876], [9.065, 8.264, 7.342], [4.491, 10.428, 8.62], [7.169, 2.267, 1.135], [9.104, 0.278, 1.284], [8.965, 2.443, 3.442], [9.402, 3.188, 0.797], [5.064, 1.856, 10.489], [4.989, 10.427, 5.514], [8.248, 7.234, 4.622], [6.752, 10.455, 10.769], [2.895, 7.752, 1.072], [9.308, 5.682, 2.083], [9.034, 8.987, 9.829], [2.099, 6.083, 8.972], [5.209, 0.375, 2.273], [4.752, 1.83, 7.565]], "O": [[2.96, 7.687, 6.044], [0.44, 5.181, 0.281], [2.938, 9.859, 2.808], [9.079, 0.599, 5.241], [2.715, 0.104, 6.926], [5.159, 3.868, 5.828], [0.53, 3.75, 8.728], [4.383, 4.332, 8.332], [0.599, 1.28, 7.678], [4.488, 6.714, 4.342], [8.042, 8.127, 2.082], [0.022, 7.263, 5.71], [8.632, 0.828, 9.315], [6.819, 4.784, 0.579], [0.581, 0.811, 0.247], [5.244, 6.585, 1.989], [6.723, 9.321, 8.18]], "Si": [[3.54, 0.219, 1.812], [1.487, 2.105, 2.829], [0.001, 10.695, 1.546], [3.019, 4.235, 3.296], [8.488, 10.553, 10.497], [4.232, 1.345, 9.157], [4.33, 0.302, 6.904], [7.896, 3.701, 0.116], [10.328, 8.324, 8.579], [5.781, 9.735, 9.489], [1.178, 10.468, 7.168], [8.723, 1.952, 1.797], [1.796, 3.659, 5.403], [1.99, 8.599, 2.209], [3.694, 6.317, 1.098], [8.176, 1.927, 4.895], [2.74, 6.806, 4.724], [9.218, 7.07, 6.091], [6.055, 1.057, 0.795], [5.651, 6.908, 9.551], [10.334, 4.445, 1.446], [9.348, 4.257, 6.003], [5.383, 5.677, 3.352], [10.376, 10.759, 4.448], [8.607, 5.656, 8.692], [8.412, 5.762, 3.578], [7.937, 8.342, 8.602], [10.239, 3.521, 3.917], [8.276, 8.695, 3.656], [3.699, 5.747, 8.796], [5.879, 0.193, 4.129], [4.26, 3.347, 7.062], [0.698, 5.377, 9.433], [5.944, 3.501, 4.429], [0.466, 8.494, 4.745], [1.612, 2.569, 8.146], [2.164, 1.094, 0.059]], "Y": [[5.978, 8.82, 1.743], [5.022, 8.104, 6.159], [9.317, 2.355, 8.198], [9.8, 7.464, 0.838], [2.91, 8.618, 9.695], [4.922, 3.798, 0.813]]}}, "run_times": ["melt and quench on the learned potential PET-MAD-S 1.6 (with VASP's single points, to correct its pressure), 6 runs (99 to 104 atoms): 2,997 to 3,260 s each on 4 vCPUs (Intel Xeon).", "r²SCAN+rVV10 relaxation in VASP, 6 runs (99 to 104 atoms): 196 to 952 s each on 16 vCPUs (AMD EPYC, Intel Xeon).", "r²SCAN response to a field in VASP, 4 runs (99 to 104 atoms): 633 to 1,052 s each on 16 vCPUs (AMD EPYC, Intel Xeon).", "r²SCAN+rVV10 force constants in VASP, 4 runs (99 to 104 atoms): 366 to 464 s each on 16 vCPUs (Intel Xeon).", "r²SCAN+rVV10 elastic constants in VASP, 6 runs (99 to 104 atoms): 544 to 684 s each on 16 vCPUs (AMD EPYC, Intel Xeon).", "HSE06 levels in VASP, 4 runs (99 to 104 atoms): 101 to 202 s each on 16 vCPUs (AMD EPYC, Intel Xeon).", "r²SCAN optical spectrum in VASP, 4 runs (99 to 104 atoms): 432 to 822 s each on 16 vCPUs (AMD EPYC, Intel Xeon)."]}